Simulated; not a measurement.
{"formula": "Zr4MnNiAs2", "space_group": "Pm", "property": "altermagnetism and spin splitting", "method": {"name": "r²SCAN", "program": "dft", "known_error": "Its classing of a given order agreed with a second analysis for all 137 antiferromagnets in our tests, so it is as sure as the calculated order and structure."}, "notes": ["The remaining notes are on the crystal's structure and ground state.", "r²SCAN can give a metal moments that are too large, or that the real one lacks, and can choose the wrong order."], "structure": {"cell": {"a": 5.4, "b": 3.739, "c": 7.675, "beta": 110.25}, "sites": [["Zr", "1a", 0, 0, 0], ["Zr", "1a", 0.4798, 0, 0.477], ["Zr", "1b", 0.0667, 0.5, 0.6345], ["Zr", "1b", 0.5529, 0.5, 0.1341], ["Mn", "1a", 0.409, 0, 0.8539], ["Ni", "1b", 0.1372, 0.5, 0.2703], ["As", "1a", 0.914, 0, 0.3503], ["As", "1b", 0.6443, 0.5, 0.7677]], "relaxed_in": "r²SCAN", "starting_structure": "a calculated one from the Open Quantum Materials Database"}, "values": {"is_altermagnet": false, "largest_spin_moment_within_a_sphere_μB": 3.07}, "ground_state": {"method": "r²SCAN", "program": "dft", "energy_above_hull_meV_per_atom": 66, "magnetic_order": "antiferromagnetic"}, "notes_on_the_results": {"notes": ["In the calculated order, spins are parallel out to 7.48 Å, and opposed in all of the Mn–Mn pairs at 7.68 Å and in all at 7.71 Å. The real crystal's pattern can be another.", "It isn't an altermagnet, since a translation takes one spin's atoms to the other's, which makes the two spins' bands the same at every k-point. None of the orders that were searched is one."]}}